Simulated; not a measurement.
{"formula": "Mn3RhPt12", "space_group": "P4/mmm", "property": "magnetic ground state among collinear orders", "method": {"name": "r²SCAN", "program": "dft", "known_error": "On metals of V to Ni other than oxides and halides in our tests, it told rightly whether a magnet has a net moment or is an antiferromagnet in 82 of 96, made strong magnets' net moments 14% too large on average, and gave moments to 13 of 22 that have no magnetic order. Its competing phases and elements may have used any of our builds. Put on one zero, their energies agreed within 0.13 meV per atom in nine of ten, but about one magnetic run in fifty ended in another state."}, "notes": ["The moments are spins alone, and a site's is that within a sphere whose radius is about 0.4 of its atom's shortest bond.", "A label such as Mn1 counts that element's sites, in the structure's order.", "The values with spin–orbit coupling rest on a further run, with no atom moved and the spins started along c. All the others leave it out.", "Moments that are too large can reverse the polarisation's sign, as they do in iron.", "In our tests r²SCAN made most magnetic metals' net moments too large, a few by over half. A weak moment can be several times too large, and even a large one may not be real.", "The magnetic orders were compared without spin–orbit coupling, which is strong on Rh, and can change which is lowest."], "caution": "Some of these results are doubtful; see the notes after them.", "structure": {"cell": {"a": 3.907, "c": 15.692}, "sites": [["Mn", "1a", 0, 0, 0], ["Mn", "2g", 0, 0, 0.249], ["Rh", "1b", 0, 0, 0.5], ["Pt", "1c", 0.5, 0.5, 0], ["Pt", "1d", 0.5, 0.5, 0.5], ["Pt", "2h", 0.5, 0.5, 0.2497], ["Pt", "4i", 0, 0.5, 0.1249], ["Pt", "4i", 0, 0.5, 0.3744]], "relaxed_in": "r²SCAN", "starting_structure": "a calculated one from the Alexandria database"}, "values": {"magnetic_order": "ferrimagnetic", "kind_of_order_is_decided_in_this_method": false, "net_moment_μB_per_formula_unit": 1.9, "magnetisation_T": 0.093, "site_moments_μB": {"Mn1": [4.1, -4.1], "Mn2": [4.09, -4.09], "Rh": 0.92, "Pt1": [0.21, -0.21], "Pt2": 0.22, "Pt3": [0.3, -0.21], "Pt4": [0.24, -0.24], "Pt5": [0.32, 0.05]}, "spin_polarisation_at_fermi_level_percent": -14, "with_spin_orbit": {"sizes_of_spin_moments_μB": {"Mn": 4.07, "Rh": 0.84, "Pt": {"from": 0.05, "to": 0.28}}, "net_spin_moment_μB_per_formula_unit": 1.7}, "without_it_on_the_same_k_points": {"sizes_of_spin_moments_μB": {"Mn": 4.09, "Rh": 0.96, "Pt": {"from": 0.06, "to": 0.31}}, "net_spin_moment_μB_per_formula_unit": 1.89}, "list_of_orders": [{"order": "the ground state's order (spins opposed in none of the Mn1–Mn2 pairs at 3.90 Å, none of the Mn1–Mn1 pairs at 3.91 Å and all of the Mn2–Mn2 pairs at 7.93 Å)", "energy_meV_per_magnetic_atom": -13.9}, {"order": "spins opposed in half of the Mn1–Mn2 pairs at 3.90 Å, none of the Mn1–Mn1 pairs at 3.91 Å and all of the Mn2–Mn2 pairs at 7.93 Å", "energy_meV_per_magnetic_atom": -9.7}, {"order": "spins opposed in none of the Mn1–Mn2 pairs at 3.90 Å, all of the Mn1–Mn1 pairs at 3.91 Å and none of the Mn2–Mn2 pairs at 7.93 Å", "energy_meV_per_magnetic_atom": -1.6}, {"order": "parallel spins", "energy_meV_per_magnetic_atom": 0}, {"order": "spins opposed in all of the Mn1–Mn2 pairs at 3.90 Å, none of the Mn1–Mn1 pairs at 3.91 Å and all of the Mn2–Mn2 pairs at 7.93 Å", "energy_meV_per_magnetic_atom": 9.9}]}, "ground_state": {"method": "r²SCAN", "program": "dft", "energy_above_hull_meV_per_atom": 10}, "notes_on_the_results": {"notes": ["By their coarse meshes of k-points, the list's energies can be several meV off.", "The polarisation is averaged over about 0.1 eV, and is negative since it favours the minority spin.", "The magnetic order is undecided, since the lowest states are too close to rank with confidence. One of them has opposed spins and no net moment, and the values are for another. Spins are parallel out to 7.81 Å, and opposed in all of the Mn2–Mn2 pairs at 7.88 Å and in none of the Mn1–Mn1 pairs at 8.74 Å.", "This is the lowest state found from 14 collinear starts. The list's distances and energies, per Mn, are from rougher runs with fewer k-points, on the structure relaxed from parallel spins. With the two compared states relaxed and with the full k-points, this state lies 11.4 meV per Mn below parallel spins. The list leaves out further states, from +2.5 up.", "In its magnetic order, a distortion shifts atoms by up to 0.02 Å, which is averaged out in the structure that is given."]}}